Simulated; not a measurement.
{"formula": "K2Zn(SeO3)2", "space_group": "R-3m", "property": "refractive index and optical absorption", "method": {"name": "r²SCAN by independent particles, moved to HSE06's gap, without excitons, local fields, phonons or spin–orbit coupling", "program": "dft", "known_error": "In our tests on 54 crystals with direct gaps over 1.2 eV, it missed the refractive index measured below the gap by 3% on average, while Abbe numbers were about a quarter too high, and absorption near the edge was often only half the measured."}, "notes": ["Local fields, which are strong in a molecule or a molecular ion, would lower the index most along its bonds, and can halve the birefringence.", "Coordinates of k are in the reciprocal axes of the conventional cell.", "The remaining notes are on the crystal's structure and ground state.", "The gap in r²SCAN is typically 20 to 30% too narrow, by our tests."], "values": {"refractive_index_at_long_wavelengths": 1.79, "electronic_permittivity": 3.2, "refractive_index_at_589_nm": 1.82, "refractive_index_at_589_nm_by_polarisation": {"across c": 1.87, "along c": 1.7}, "birefringence_at_long_wavelengths": 0.16, "birefringence_at_589_nm": 0.174, "abbe_number": 42, "onset_of_direct_absorption_at_1_per_μm_eV": 6.0, "onset_above_band_gap_eV": 0.04, "onset_of_direct_absorption_at_10_per_μm_eV": 6.14, "direct_absorption_at_589_nm_per_μm": 0, "efficiency_of_an_ideal_solar_cell_0.5_μm_thick_by_direct_absorption_percent": 0.0}, "structure": {"cell": {"a": 5.527, "c": 18.518}, "sites": [["K", "6c", 0, 0, 0.1942], ["Zn", "3a", 0, 0, 0], ["Se", "6c", 0, 0, 0.3687], ["O", "18h", 0.1611, 0.8389, 0.5925]], "relaxed_in": "r²SCAN", "starting_structure": "a calculated one from the Open Quantum Materials Database"}, "ground_state": {"method": "r²SCAN", "program": "dft", "energy_above_hull_meV_per_atom": 0, "magnetic_order": "none"}, "notes_on_the_results": {"notes": ["Every transition is moved up by 1.01 eV, which makes the least direct gap 6.00 eV, as in HSE06. The band gap in HSE06 is 5.96 eV, and without phonons nothing is absorbed between the two.", "The transition across r²SCAN's least direct gap, at a point near k = (0.35, 0.3, 0.52), is weak: its Kane energy 2|p|²/m is 0.51 eV, as a mean over polarisations (0.76 across c and 0.00 along c). The first transition at that point whose mean Kane energy is 1 eV or more lies 2.67 eV higher.", "Some polarisation reaches 1 per μm at 6.00 eV, and at 6.30 eV all of them do, a spread of 0.30 eV. By axis, it is first reached at 6.00 eV across c and 6.30 eV along c.", "Up to 13 eV, the mean ε₂, smoothed by 0.1 eV, has peaks of 3.8 at 6.9 eV, 4.1 at 9.0 eV, 3.3 at 10.9 eV and 3.4 at 12.0 eV.", "The onsets share the error of HSE06's gap. In our tests on crystals other than halides to which it gave 4 to 6 eV, HSE06 missed 14 measured band gaps by 0.4 eV on average, nearly always too narrow, and 28 edges of absorption by as much, either way."]}, "run_times": {"this_property": ["HSE06 single point with band energies (11 atoms, 36 k-points, bands at 4 k-points): 15 s on 16 vCPUs (AMD EPYC).", "r²SCAN single point with independent-particle optics (11 atoms, 100 k-points, 84 bands, k·p interpolation between the k-points): 35 s on 4 vCPUs (Intel Xeon).", "r²SCAN single point with independent-particle optics (11 atoms, 100 k-points, 1 k-point for the optics, 22 empty bands): 13 s on 4 vCPUs (Intel Xeon).", "Together these used 7.2 vCPU-minutes."]}}